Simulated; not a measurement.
{"film": "amorphous In–Sn–Zn oxide (In:Sn:Zn = 4:1:1)", "defect": "one H in an oxygen vacancy", "series": "Single H atoms in oxygen vacancies in amorphous In–Sn–Zn oxide (In:Sn:Zn = 4:1:1), from site to site", "method": "Plane-wave PAW DFT in our DFT code, at the one k-point (¼, ¼, ¼) and at the film's own fixed lattice. r²SCAN found the structures, with the middle of a smooth cutoff at 330 eV in the searches and then at 540 eV. HSE06, DD-PBE0 and HISS are single points at those structures, at 510 eV. DD-PBE0 has 1/ε∞ = 0.248 of exact exchange, by the film's calculated ε∞, and HISS is a double range-separated hybrid. An even number of electrons was relaxed without spin, and then tested for a lower magnetic state in r²SCAN, but in the hybrids only at saddles with a narrow gap. \"HSE06, relaxed\" is no single point, but has each structure converged again in HSE06. At each charge DFT relaxed starting structures about the site, and for a full shell that stayed there a learned potential proposed more. The lowest form at the site was taken, which needn't be the lowest in the cell. Where hops were searched, it then settled, step by step, into any lower minimum that it reaches with its electrons kept, either over less than 0.2 eV or, if that minimum is no hop away, by a way no higher than its lowest hop. Values are for the settled form unless they say otherwise. Only forms with the H on metal were searched, and a hydroxyl beside trapped electrons may lie lower, as one did by 1.1 eV in r²SCAN in a cell of amorphous SnO₂. Further electrons count as the defect's if a metal within 4.2 Å of the H has a good share of them, so their trap may be a new bond beside it. Some starts at −1 moved metals, an O or the H by 1 to 3 Å to make room for one, and how fast such a form arises is unknown. The learned potential followed up only the first round of those starts, and only where that gave a new or lower form. A formation energy has the Fermi level at the conduction edge, counts O from ½O₂ and H from ½H₂ at rest, and has Kumagai and Oba's correction for a charge's images. A level (q/q′) is the Fermi level at which those charges tie. Levels are counted from the same method's conduction edge in the perfect cell, with its atoms at rest, so a negative one is in the gap and a positive one in the band. That edge is at Γ, from a 2×2×2 mesh. Electrons that spread over more than a quarter of the atoms are the band's, and give no value. Atoms' shares and charges, lengths and harmonic wavenumbers are r²SCAN's. A free energy adds the ideal gas and three modes for each atom that comes or goes, and no other change in the film's vibrations or edges. To see whether the glass itself had relaxed, each full shell's form was undone, with any missing O put back in the best of up to 25 holes. A form one hop away wasn't, and may include such a gain. It's the end of one of the lowest few hops, and others may end lower. A metal counts as bonded to O and to H within 2.65 and 2.45 Å for In, 2.6 and 2.35 Å for Sn and 2.5 and 2.25 Å for Zn. A bond to O is broken or made if it passes that by 0.15 Å on both sides. Coordinates are in Å from the O, the vacant site, the H or the middle of two H.", "film's_making": "The film is modelled by 6 cubic and periodic cells of 150 atoms, with no surface and no hydrogen of their own. They're fully oxidised (In at +3, Sn at +4, Zn at +2), so no cation dopes them, and they have no carriers. A learned potential cooled each from a melt, at 30 K/ps from 1,900 to 700 K, at no pressure. Its cations began mixed at random, and cells so small can't show whether they would separate. r²SCAN relaxed the cells to zero pressure, though a cube keeps a shear stress, mostly of 1 to 2 GPa, and aged them: it put a vacancy (neutral, and +2) or a proton at each O, or a hydride beside each metal atom, relaxed, undid that and relaxed again, and kept forms that were over 0.04 eV lower with no O–O or metal–metal bond. A wider search can still find lower ones. A sputtered or ALD film isn't made so, and its structure may differ.", "known_errors": "A random sample of defects was repeated, across some tens of amorphous oxides of In or Sn with various other cations. At the same structures, 34 r²SCAN levels differed in VASP by 0.03 eV, and 70 formation energies by 0.05 (root mean squares; 2 and 4% of the gap). From each method's conduction edge, 136 levels lay on average 0.53 eV higher in r²SCAN than in the RPA with G₀W₀'s edge, and 0.38 higher in HSE06 (20 and 14% of G₀W₀'s gap). DD-PBE0's and HISS's differed from the RPA's by 2 and 4% of it (root mean squares), though their gaps are 19 and 23% wider. None of those was a one-electron level, or that of a hydroxyl's own search. The following tests are of the same methods in amorphous In–Ga–Zn oxides, and not in this film. At 34 sites r²SCAN's search was repeated with twice the effort and another seed. Of their 60 forms, 49 kept their energy within 0.05 eV. Seven came out lower, by up to 0.4 eV (about 30% of r²SCAN's gap), and four higher, by up to 0.75. Forms in five compositions were relaxed again in cells eight times as large, in r²SCAN at the lower cutoff and with no new search. Some bare vacancies then gave their electrons to the band, and fell by 0.4 to 1.5 eV (30% of r²SCAN's gap or more), so the small cell can hold forms that a film wouldn't. They were all three neutral ones whose filled level lay within 0.3 eV of the conduction edge, three of 13 from there to 0.7, and seven of nine at +1 within 0.6, but none of 13 deeper forms. With electrons kept at the defect, 39 levels moved by 0.05 eV (root mean square; 4% of that gap), and 81 formation energies by 0.06, but 20 others, in which more than five atoms move over 0.5 Å, by 0.18 (15%). Those tests were made before starts that rearrange the film were added at −1. With about twice the starts, that form's energy then stayed within 0.05 eV at 11 of 16 sites, fell at two, by up to 0.7 eV (about half of r²SCAN's gap), and rose at three, by up to 0.5. In cells eight times as large, 20 forms with two electrons trapped beside one H were relaxed again too. Five of the nine whose filled level lay over r²SCAN's conduction edge or within 0.3 eV of it gave them to the band, but none of 11 deeper ones. With their electrons kept, their levels moved by 0.05 eV (root mean square; 3% of r²SCAN's gap).", "lab_check": "Nothing that this method gives for defects in this film has been checked against measurements. Against six measured amorphous oxides with Sn or Mg, HSE06's gaps were on average 31% too narrow, and HISS's and DD-PBE0's 12 and 15% off (root mean squares). What follows is of the same method in oxides of In, Ga and Zn alone. We found no measured thermodynamic level or formation energy of this defect in an amorphous film, so those and their trends with composition are unchecked. In crystalline ZnO, r²SCAN makes H on an O site a shallow donor, as is observed. Five of hydrogen's harmonic wavenumbers in crystalline ZnO and In₂O₃ were 5.3% from measured ones in r²SCAN (root mean square, with the stretches' anharmonicity taken out), which just misses our bar of 5%. This defect's two were 8% low and 5% high. HSE06's gap of amorphous InGaZnO₄ is 21% under measured ones, and DD-PBE0's and HISS's are 8 to 9% over.", "cell": {"atoms": "In40 Sn10 Zn10 O90", "side_Å": 12.41, "film's_density_g/cm³": 6.72}, "site": "cell 3, site 130 (In3Zn), an O that was chosen at random, apart from its cell's others", "that_O_in_the_perfect_film": {"its_metals_(and_how_many_O_each_has)": "Zn at 1.95 Å (5 O), In at 2.14 Å (5 O), In at 2.15 Å (5 O), In at 2.18 Å (6 O)", "Bader_charge_e": -1.27, "electron's_potential_energy_over_the_mean_at_O_eV": -0.2, "atoms_within_3.5_Å_xyz": "O 0.00 0.00 0.00; Zn 1.38 0.76 -1.15; In -0.10 -0.67 2.03; In -1.73 1.11 -0.63; In -0.08 -2.02 -0.82; O -1.42 -2.06 0.94; O -2.28 0.75 1.51; O 0.34 -0.95 -2.67; O 2.61 -1.02 -0.57; O -0.39 2.19 -1.86; O 2.60 1.64 0.11; O 0.31 1.18 3.00; O -2.97 -0.45 -1.27; O 2.08 -0.77 2.46; O 0.92 -3.17 0.73"}, "cell's_gap_eV": {"r²SCAN": 0.91, "HSE06": 1.93, "DD-PBE0": 2.6, "HISS": 2.84, "HSE06, relaxed": 2.03}, "calculated_static_permittivity_in_the_correction": 15.4, "charges": [{"charge": "+1", "starting_structures": "28", "hydrogen_is": "H on metal", "hydrogen": [{"nearest_O_Å": 2.487, "its_metals": "In at 1.83 Å (4 O), Zn at 2.19 Å (5 O), In at 2.21 Å (5 O)", "Bader_charge_e": -0.44}], "from_the_chosen_site_Å": 0.76, "film's_change": {"furthest_move": "O by 1.17 Å", "move_over_0.5_Å": "4 O, 1 Sn and 2 In", "bonds_broken": "4 In–O, 2 Sn–O and 1 Zn–O", "bonds_made": "4 In–O, 1 Sn–O and 1 Zn–O"}, "atoms_within_3.5_Å_xyz": "H 0.00 0.00 0.00; In -0.22 -0.71 1.67; Zn 0.82 1.10 -1.71; In -0.39 -1.84 -1.15; O -0.62 -0.16 -2.40; O 2.11 -0.79 -1.12; O -1.84 -1.79 0.44; O 1.95 1.82 -0.36; O -0.10 1.25 2.46; O 1.91 -0.62 2.03; O -2.63 1.10 0.45; O 0.58 -2.94 0.36; In 2.01 1.57 1.73; In -2.23 1.42 -1.58; In 2.58 -2.07 0.65", "H's_wavenumbers_cm⁻¹": [1440, 867, 664], "formation_energy_eV": {"r²SCAN": 2.55, "HSE06": 2.26, "DD-PBE0": 2.57, "HISS": 2.7, "HSE06, relaxed": 2.32}, "of_which_the_images'_correction_in_r²SCAN_eV": 0.08, "to_add_for_a_free_energy_eV": {"note": "Those two gases can't be in equilibrium together. In H₂, water sets a far lower potential for O, which wasn't calculated."}}, {"charge": "0", "starting_structures": "7, of which 7 gave electrons to the conduction band", "no_form": "r²SCAN found none here, and the hybrids weren't tried."}, {"charge": "−1", "starting_structures": "75, of which 52 gave electrons to the conduction band, 2 went to another place or bonding and 1 trapped their charge elsewhere in the film", "hydrogen_is": "H on metal", "hydrogen": [{"nearest_O_Å": 2.394, "its_metals": "In at 1.80 Å (4 O), Zn at 2.04 Å (4 O), In at 2.30 Å (5 O)", "Bader_charge_e": -0.45}], "trapped_electrons": {"of_the_highest_filled_level": "Sn with 4 O has 14% (and gains 0.87 e), In with 4 O has 6% (and gains 0.28 e)", "closest_of_those_metals": "Sn–In at 2.87 Å, against 3.43 in the perfect film"}, "from_the_chosen_site_Å": 0.61, "film's_change": {"furthest_move": "O by 2.53 Å", "move_over_0.5_Å": "15 O, 4 In and 1 Sn", "bonds_broken": "9 In–O, 3 Sn–O and 1 Zn–O", "bonds_made": "8 In–O, 1 Sn–O and 1 Zn–O"}, "atoms_within_3.5_Å_xyz": "H 0.00 0.00 0.00; In -0.31 -0.58 1.68; Zn 0.93 0.84 -1.61; In -0.71 -1.86 -1.15; O -0.80 -0.05 -2.25; O 2.24 -0.71 -1.20; O -1.90 -1.76 0.63; O 1.98 1.81 -0.27; O -0.05 1.43 2.38; O 1.88 -0.52 2.08; O 0.52 -2.78 0.38; In 2.03 1.72 1.80; In 2.50 -1.95 0.63; O -2.87 0.93 1.48", "H's_wavenumbers_cm⁻¹": [1558, 835, 603], "trapped_electrons'_Kohn–Sham_level_eV": {"r²SCAN": -0.67, "HSE06": -1.34, "DD-PBE0": -1.99, "HISS": -2.02, "HSE06, relaxed": -1.41}, "formation_energy_eV": {"r²SCAN": 4.63, "HSE06": 4.25, "DD-PBE0": 3.95, "HISS": 4.17, "HSE06, relaxed": 4.16}, "of_which_the_images'_correction_in_r²SCAN_eV": 0.09, "to_add_for_a_free_energy_eV": {"note": "Those two gases can't be in equilibrium together. In H₂, water sets a far lower potential for O, which wasn't calculated."}}], "level_(+1/−1)_from_the_conduction_edge_eV": {"r²SCAN": 1.04, "HSE06": 0.99, "DD-PBE0": 0.69, "HISS": 0.73, "HSE06, relaxed": 0.92}, "stable_charge_at_the_conduction_edge,_before_any_hop": {"r²SCAN": "+1", "HSE06": "+1", "DD-PBE0": "+1", "HISS": "+1", "HSE06, relaxed": "+1"}, "those_methods_agree_on_it": true, "formation_energy_of_this_site's_vacancy_with_no_H,_before_any_settling_elsewhere,_by_charge_eV": {"+2": {"r²SCAN": 1.83, "HSE06": 1.65, "DD-PBE0": 2.26, "HISS": 2.51, "HSE06, relaxed": 1.76}}, "energy_of_filling_it_from_H₂,_for_each_H,_with_electrons_at_the_conduction_edge_eV": {"from charge +2 to +1": {"r²SCAN": 0.72, "HSE06": 0.61, "DD-PBE0": 0.31, "HISS": 0.19, "HSE06, relaxed": 0.56}}, "notes": ["At charge +1, the film doesn't go back once the defect is undone, but in r²SCAN stays 0.12 eV over where it began.", "At charge −1, the film doesn't go back once the defect is undone, but in r²SCAN stays 1.06 eV over where it began."], "note_on_the_runs": "A run of rough relaxations has up to four, with the time of all and the steps of the longest.", "run_times": ["rough r²SCAN relaxations of a search, in our DFT code, 51 runs (150 atoms): 98 to 1,360 s each on 4 vCPUs (AMD EPYC, Intel Xeon).", "relaxations with a learned potential, and not DFT, 2 runs (150 atoms): 8 to 10 s each on one shared H100.", "r²SCAN relaxation and single point, in our DFT code, 5 runs (150 atoms): 203 to 462 s each on 8 vCPUs (Intel Xeon).", "single points in HSE06, DD-PBE0, HISS, with the search for lower states, in our DFT code, 3 runs (150 atoms): 49 to 60 s each on one H100.", "HSE06 relaxation and single point, in our DFT code, 3 runs (150 atoms): 24 to 31 s each on one H100.", "r²SCAN force constants by finite differences, in our DFT code, 3 runs (150 atoms): 123 to 308 s each on 8 vCPUs (AMD EPYC, Intel Xeon).", "the molecule O₂ in each method, in our DFT code (2 atoms): 44 s on one H200.", "the molecule H₂ in each method, in our DFT code (2 atoms): 56 s on one H200.", "single points in r²SCAN, HSE06, DD-PBE0, HISS, with the search for lower states, in our DFT code (150 atoms): 98 s on one H100.", "single points in HSE06, with the search for lower states, in our DFT code (150 atoms): 40 s on one H100."]}